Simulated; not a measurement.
{"material": "ZrO2 with Ba on 3.12% of the cation sites and compensating vacancies on 1.56% of the O sites, as a (001) film at -3% biaxial strain", "series": ["Fluorite oxides with 1 Ba on cation sites and 1 anion vacancy, in a cell of 32 formula units, as a (001) film at -3% strain: the host changes", "ZrO2 with 1 X on cation sites and 1 anion vacancy, in a cell of 32 formula units, as a (001) film at -3% strain: the element X changes", "ZrO2 with 1 Ba on cation sites and 1 anion vacancy, in a cell of 32 formula units, as a (001) film: the strain changes"], "method": "Plane-wave PAW DFT in our DFT code, with static nuclei, in a neutral periodic cell of 32 formula units, Zr31BaO63. Structures were searched with the learned potential PET-MAD, which also proposed the steps, and relaxed on r²SCAN+rVV10's forces at the k-point (¼, ¼, ¼). Values in r²SCAN, PBEsol and LDA are each relaxed again in that functional, on its own lattice, and HSE06's are single points on the r²SCAN+rVV10 structures. Energies, gaps and charges are taken on four k-points that include Γ, after a search for lower electronic states, which also tries spin in the main method, and in the others if the gap is narrow. A gap is between the last filled and the first empty level there, a defect's included. The smooth cutoff is centred at 570 eV, or 510 eV in HSE06. The film is a bulk cell with no surfaces, whose plane is held at this strain from the same composition's stress-free polar phase (positive is tensile). It can stretch and shear out of that plane. The polar phase's long axis is a, its polar and spacer layers alternate along b, and its polar axis is c. Space groups are those of the pure oxides. Each phase was tested for a plateau by relaxing its atoms further, towards 0.001 eV/Å, and then its cell if they moved, and any fall of over 0.5 meV per formula unit was kept. The cations are in one fixed quasi-random arrangement. Coordinations are Hoppe's effective ones, with their weighted bond lengths. PET-MAD tried each compensating vacancy or guest anion on each site in turn, separately in each stress-free phase. The search for the tetragonal phase leans against forms in which Hf and Zr lose their eighth bond, and of two searches for a sevenfold phase, one that keeps it whole is preferred to one that half collapses. Each rival phase is clamped to the same plane, in the lowest of the orientations that fit it best. The polar phase has the film's named orientation, and is listed again in its own lowest one, which is the fair match for its rivals. Lattices are in the first one's axes. The orientations that are tried follow the pure phase's shape and symmetry, so with dopants or vacancies an untried one can lie lower. The other methods keep the main one's orientations, which needn't be their lowest, as the functionals differ in how far they favour a denser one. A phase that wasn't found may last in an orientation that fits less well. Two cells' levels are lined up by the mean electrostatic potential at their O atoms. There is no vibrational, surface or interface energy.", "known_errors": ["The checks against measurements give mean differences, for r²SCAN+rVV10 unless another method is named. Our marks were set beforehand. A value's is in brackets, and changes between compositions or stresses have to be within 50% of their size, with 80% going the right way.", "The polar phase's lattice constants, against measured ones of HfO2 with Ce, Y or Zr and of ZrO2: 0.6% off on 16 values (mark 1%). This met our marks.", "The HSE06 gap, against a film of Hf0.5Zr0.5O2: 6% too high on 1 value (mark 10%). This met our marks.", "The tetragonal phase's energy over the monoclinic's at 0 K, against the heats of that change in hot HfO2 and ZrO2: 28% too high on 2 values (mark 30%); the change is 98% off. This missed our marks.", "Whether the dopants with which one lab found a high remanent polarisation (Y, La, Sr, Ba, Nd, Sm and Er) favour polar over monoclinic HfO2, at 6.25%, more than those with a low one (Al, Ga, In, Mg, Co and Ni): 42 of 42 pairs go the right way. This met our marks. The order within either group wasn't tested.", "Which way HfO2's phases move with more Y, Sr, Ba, Mg or Ce, against experiment: 5 of 6 go the right way. This met our marks. The wrong one is Mg's.", "Other dopants weren't checked, nor the effects of vacancies or strain.", "VASP's r²SCAN+rVV10 differs by 6% on 23 energies (of 36 meV per formula unit on average).", "In undoped crystals, on 33 energies (of 47 meV per formula unit on average), the differences from the RPA are 6% for r²SCAN+rVV10, 33% for r²SCAN, 13% for PBEsol, 35% for LDA and 50% for HSE06.", "A doped cell's stress-free phases are searched twice, the second time harder. So a lower form may remain.", "Another quasi-random arrangement of the dopants changed 84 energies between phases by 24% on average, and 28 meV per formula unit at most."], "energy_over_the_polar_phase_meV_per_formula_unit": {"monoclinic (P2₁/c)": {"r²SCAN+rVV10": -13.0, "r²SCAN": -26.9, "PBEsol": -26.5, "LDA": -12.8, "HSE06": -33.6, "methods_agree_on_the_sign": "yes"}, "antipolar orthorhombic (Pbca)": {"r²SCAN+rVV10": -84.2, "r²SCAN": -78.3, "PBEsol": -78.7, "LDA": -83.7, "HSE06": -74.7, "methods_agree_on_the_sign": "yes"}, "tetragonal (P4₂/nmc)": {"r²SCAN+rVV10": 6.3, "r²SCAN": 7.8, "PBEsol": 3.2, "LDA": -11.0, "HSE06": 5.1, "methods_agree_on_the_sign": "no"}, "best-oriented polar": {"r²SCAN+rVV10": -59.9, "r²SCAN": -57.2, "PBEsol": -57.3, "LDA": -60.6, "HSE06": -55.5, "methods_agree_on_the_sign": "yes"}}, "lowest_of_these": {"r²SCAN+rVV10": "antipolar", "r²SCAN": "antipolar", "PBEsol": "antipolar", "LDA": "antipolar", "HSE06": "antipolar"}, "changes": {"from": "ZrO2 with Ba on 3.12% of the cation sites and compensating vacancies on 1.56% of the O sites, as a (001) film at 0% biaxial strain", "the monoclinic (P2₁/c) phase's energy over that of the polar phase in the film's named orientation, in meV per formula unit": {"r²SCAN+rVV10": 4.1, "r²SCAN": 2.5, "PBEsol": 6.1, "LDA": 8.2, "HSE06": 4.7, "methods_agree_on_the_sign": "yes"}, "the antipolar orthorhombic (Pbca) phase's energy over that of the polar phase in the film's named orientation, in meV per formula unit": {"r²SCAN+rVV10": -71.1, "r²SCAN": -68.2, "PBEsol": -68.1, "LDA": -71.5, "HSE06": -66.8, "methods_agree_on_the_sign": "yes"}, "the tetragonal (P4₂/nmc) phase's energy over that of the polar phase in the film's named orientation, in meV per formula unit": {"r²SCAN+rVV10": -27.1, "LDA": -34.7, "HSE06": -28.5, "methods_agree_on_the_sign": "yes", "note": "The other case's record lists a doubt on this."}, "the best-oriented polar phase's energy over that of the polar phase in the film's named orientation, in meV per formula unit": {"r²SCAN+rVV10": -59.9, "r²SCAN": -57.2, "PBEsol": -57.3, "LDA": -60.6, "HSE06": -55.5, "methods_agree_on_the_sign": "yes"}, "the polar phase's gap, in eV": {"r²SCAN+rVV10": -0.02, "r²SCAN": 0.0, "PBEsol": -0.03, "LDA": -0.03, "HSE06": 0.01, "methods_agree_on_the_sign": "too close to tell"}, "the polar phase's last filled and first empty levels, in eV": {"HSE06": [0.13, 0.14]}}, "phases": {"polar orthorhombic (Pca2₁)": {"search": "PET-MAD relaxed 17 starts, of which 17 kept this phase, and r²SCAN+rVV10 refined 1.", "r²SCAN+rVV10": {"a_b_c_A": [5.133, 4.91, 5.216], "angles_deg": [90.1, 90.2, 90.0], "volume_per_cation_site_A3": 32.87, "by_element": {"Ba": {"coordination": 6.9, "bond_A": 2.581, "bader_charge_e": 1.52}, "Zr": {"coordination": 6.6, "bond_A": 2.121, "bader_charge_e": 2.68}, "O": {"coordination": 3.3, "bond_A": 2.119, "bader_charge_e": -1.34}}, "mean_anion_shifts_from_fluorite_A": {"tetragonal_along_a": 0.343, "polar_along_c": 0.322, "antipolar_along_c": 0.324}, "mean_stress_in_the_plane_GPa": -13.9, "rms_shift_from_the_pure_phase_A": 0.16}, "r²SCAN": {"a_b_c_A": [5.149, 4.922, 5.229], "angles_deg": [90.1, 90.2, 90.0]}, "PBEsol": {"a_b_c_A": [5.118, 4.901, 5.207], "angles_deg": [90.1, 90.2, 90.0]}, "LDA": {"a_b_c_A": [5.075, 4.867, 5.169], "angles_deg": [90.1, 90.3, 90.0]}, "gap_eV": {"r²SCAN+rVV10": 4.2, "r²SCAN": 4.22, "PBEsol": 3.67, "LDA": 3.67, "HSE06": 5.3}, "lowest_sites_found": [{"what": "anion vacancy", "bonded_sites": ["Ba", "Zr", "Zr"], "nearest_dopant_A": 2.0}]}, "monoclinic (P2₁/c)": {"search": "PET-MAD relaxed 18 starts, of which 18 kept this phase, and r²SCAN+rVV10 refined 2.", "r²SCAN+rVV10": {"a_b_c_A": [5.133, 4.91, 5.408], "angles_deg": [97.1, 90.1, 90.0], "volume_per_cation_site_A3": 33.81, "by_element": {"Ba": {"coordination": 6.0, "bond_A": 2.547, "bader_charge_e": 1.52}, "Zr": {"coordination": 6.5, "bond_A": 2.114, "bader_charge_e": 2.67}, "O": {"coordination": 3.3, "bond_A": 2.113, "bader_charge_e": -1.34}}, "mean_stress_in_the_plane_GPa": -13.2}, "r²SCAN": {"a_b_c_A": [5.149, 4.922, 5.446], "angles_deg": [97.4, 90.1, 90.0]}, "PBEsol": {"a_b_c_A": [5.118, 4.901, 5.419], "angles_deg": [97.5, 90.1, 90.0]}, "LDA": {"a_b_c_A": [5.075, 4.867, 5.367], "angles_deg": [97.5, 90.1, 90.0]}, "gap_eV": {"r²SCAN+rVV10": 4.19, "r²SCAN": 4.2, "PBEsol": 3.62, "LDA": 3.62, "HSE06": 5.27}, "last_filled_and_first_empty_levels'_shifts_from_the_polar_phase_eV": {"HSE06": [-0.11, -0.15]}, "lowest_sites_found": [{"what": "anion vacancy", "bonded_sites": ["Ba", "Zr", "Zr"], "nearest_dopant_A": 2.0}]}, "antipolar orthorhombic (Pbca)": {"search": "PET-MAD relaxed 17 starts, of which 17 kept this phase, and r²SCAN+rVV10 refined 1.", "r²SCAN+rVV10": {"a_b_c_A": [5.133, 4.91, 5.328], "angles_deg": [89.8, 89.9, 90.0], "volume_per_cation_site_A3": 33.57, "by_element": {"Ba": {"coordination": 7.0, "bond_A": 2.614, "bader_charge_e": 1.53}, "Zr": {"coordination": 6.7, "bond_A": 2.139, "bader_charge_e": 2.68}, "O": {"coordination": 3.3, "bond_A": 2.138, "bader_charge_e": -1.34}}, "mean_stress_in_the_plane_GPa": -3.4}, "r²SCAN": {"a_b_c_A": [5.149, 4.922, 5.339], "angles_deg": [89.8, 89.9, 90.0]}, "PBEsol": {"a_b_c_A": [5.118, 4.901, 5.316], "angles_deg": [89.8, 89.8, 90.0]}, "LDA": {"a_b_c_A": [5.075, 4.867, 5.278], "angles_deg": [89.8, 89.8, 90.0]}, "gap_eV": {"r²SCAN+rVV10": 4.24, "r²SCAN": 4.25, "PBEsol": 3.71, "LDA": 3.71, "HSE06": 5.34}, "last_filled_and_first_empty_levels'_shifts_from_the_polar_phase_eV": {"HSE06": [-0.23, -0.19]}, "lowest_sites_found": [{"what": "anion vacancy", "bonded_sites": ["Ba", "Zr", "Zr"], "nearest_dopant_A": 2.0}]}, "tetragonal (P4₂/nmc)": {"search": "PET-MAD relaxed 17 starts, of which 17 kept this phase, and r²SCAN+rVV10 refined 3.", "r²SCAN+rVV10": {"a_b_c_A": [5.133, 4.91, 5.276], "angles_deg": [90.3, 89.6, 90.0], "volume_per_cation_site_A3": 33.24, "by_element": {"Ba": {"coordination": 7.3, "bond_A": 2.559, "bader_charge_e": 1.52}, "Zr": {"coordination": 6.4, "bond_A": 2.13, "bader_charge_e": 2.69}, "O": {"coordination": 3.2, "bond_A": 2.132, "bader_charge_e": -1.35}}, "mean_stress_in_the_plane_GPa": -9.3, "rms_shift_from_the_pure_phase_A": 0.18, "share_of_Hf_and_Zr_with_eight_bonds_of_those_that_vacancies_allow": 0.92}, "r²SCAN": {"a_b_c_A": [5.149, 4.922, 5.302], "angles_deg": [90.3, 89.6, 90.0]}, "PBEsol": {"a_b_c_A": [5.118, 4.901, 5.252], "angles_deg": [90.4, 89.6, 90.0]}, "LDA": {"a_b_c_A": [5.075, 4.867, 5.184], "angles_deg": [90.4, 89.6, 90.0]}, "gap_eV": {"r²SCAN+rVV10": 4.43, "r²SCAN": 4.46, "PBEsol": 3.88, "LDA": 3.82, "HSE06": 5.55}, "last_filled_and_first_empty_levels'_shifts_from_the_polar_phase_eV": {"HSE06": [-0.07, 0.18]}, "lowest_sites_found": [{"what": "anion vacancy", "bonded_sites": ["Ba", "Zr", "Zr", "Zr"], "nearest_dopant_A": 2.1}]}, "best-oriented polar": {"search": "PET-MAD relaxed 18 starts, of which 18 kept this phase, and r²SCAN+rVV10 refined 1.", "r²SCAN+rVV10": {"a_b_c_A": [5.133, 4.91, 5.346], "angles_deg": [89.9, 90.2, 90.0], "volume_per_cation_site_A3": 33.69, "by_element": {"Ba": {"coordination": 6.9, "bond_A": 2.602, "bader_charge_e": 1.53}, "Zr": {"coordination": 6.6, "bond_A": 2.136, "bader_charge_e": 2.68}, "O": {"coordination": 3.3, "bond_A": 2.135, "bader_charge_e": -1.34}}, "mean_stress_in_the_plane_GPa": -4.4}, "r²SCAN": {"a_b_c_A": [5.149, 4.922, 5.361], "angles_deg": [89.9, 90.2, 90.0]}, "PBEsol": {"a_b_c_A": [5.118, 4.901, 5.333], "angles_deg": [89.9, 90.2, 90.0]}, "LDA": {"a_b_c_A": [5.075, 4.867, 5.29], "angles_deg": [89.9, 90.2, 90.0]}, "gap_eV": {"r²SCAN+rVV10": 4.22, "r²SCAN": 4.24, "PBEsol": 3.69, "LDA": 3.68, "HSE06": 5.32}, "last_filled_and_first_empty_levels'_shifts_from_the_polar_phase_eV": {"HSE06": [-0.13, -0.12]}}, "non-polar orthorhombic (Pbcn)": {"not_found": "It wasn't found without stress, so it wasn't tried as a film."}}, "r²SCAN+rVV10_structure_of_the_polar_phase": {"cell_A": [[10.265, 0.0, 0.0], [0.0, 9.821, 0.0], [-0.04, -0.013, 10.432]], "fractional_positions": {"Ba": "0.9935 0.9593 0.9942", "Zr": "0.0201 0.0115 0.4945; 0.9874 0.2396 0.2452; 0.9868 0.2406 0.7476; 0.0157 0.5203 0.0007; 0.0186 0.5081 0.4982; 0.9830 0.7398 0.2618; 0.9885 0.7356 0.7305; 0.2342 0.0153 0.2535; 0.2364 0.0136 0.7494; 0.2595 0.2364 0.9985; 0.2676 0.2418 0.4997; 0.2337 0.5134 0.2489; 0.2352 0.5103 0.7524; 0.2735 0.7435 0.9994; 0.2720 0.7430 0.5024; 0.5186 0.0146 0.9996; 0.5191 0.0141 0.4994; 0.4827 0.2418 0.2486; 0.4848 0.2413 0.7498; 0.5107 0.5058 0.0015; 0.5179 0.5104 0.5022; 0.4819 0.7434 0.2536; 0.4872 0.7419 0.7510; 0.7355 0.0173 0.2475; 0.7367 0.0159 0.7452; 0.7694 0.2435 0.9987; 0.7701 0.2416 0.4981; 0.7338 0.5080 0.2536; 0.7377 0.5090 0.7563; 0.7451 0.7366 0.0130; 0.7631 0.7425 0.5049", "O": "0.1317 0.1466 0.1277; 0.1241 0.1557 0.3756; 0.1300 0.1491 0.6207; 0.1275 0.1598 0.8668; 0.0639 0.4211 0.1812; 0.1884 0.4159 0.4330; 0.0663 0.4174 0.6824; 0.1866 0.4226 0.9397; 0.1250 0.6661 0.1242; 0.1236 0.6497 0.3769; 0.1347 0.6478 0.6221; 0.1162 0.6600 0.8735; 0.0581 0.9233 0.2448; 0.1982 0.9237 0.4568; 0.0601 0.9195 0.7018; 0.2134 0.9135 0.9282; 0.3817 0.1038 0.1219; 0.3731 0.1041 0.3744; 0.3831 0.1054 0.6239; 0.3747 0.1031 0.8731; 0.3130 0.3388 0.1874; 0.4389 0.3377 0.4365; 0.3157 0.3402 0.6843; 0.4333 0.3367 0.9335; 0.3789 0.6033 0.1275; 0.3717 0.6034 0.3762; 0.3833 0.6033 0.6266; 0.3699 0.6052 0.8754; 0.3141 0.8408 0.1868; 0.4411 0.8390 0.4343; 0.3179 0.8368 0.6870; 0.4559 0.8324 0.9413; 0.6287 0.1524 0.1230; 0.6221 0.1501 0.3727; 0.6315 0.1523 0.6227; 0.6198 0.1482 0.8743; 0.5637 0.4132 0.1848; 0.6869 0.4146 0.4341; 0.5682 0.4164 0.6894; 0.6861 0.4188 0.9382; 0.6237 0.6447 0.1324; 0.6196 0.6502 0.3788; 0.6337 0.6478 0.6307; 0.6169 0.6442 0.8787; 0.5708 0.9111 0.1800; 0.6912 0.9166 0.4338; 0.5665 0.9153 0.6831; 0.7116 0.9189 0.9360; 0.8728 0.1138 0.1289; 0.8738 0.1034 0.3736; 0.8824 0.1025 0.6196; 0.8631 0.1227 0.8635; 0.8182 0.3448 0.1807; 0.9370 0.3398 0.4287; 0.8156 0.3412 0.6771; 0.9294 0.3593 0.9205; 0.8746 0.6069 0.1255; 0.8688 0.6055 0.3770; 0.8796 0.5975 0.6248; 0.8727 0.6462 0.8814; 0.8219 0.8442 0.1777; 0.9429 0.8262 0.4604; 0.8153 0.8379 0.6902"}}, "run_times": ["one phase's search with PET-MAD, and its r²SCAN+rVV10 relaxations in our DFT code, 5 runs (95 atoms): 400 to 1,063 s each on 4 vCPUs (AMD EPYC).", "one phase's search with PET-MAD, and its r²SCAN+rVV10 relaxations in our DFT code, 5 runs (95 atoms): 561 to 2,059 s each on 8 vCPUs (AMD EPYC).", "tighter r²SCAN+rVV10 relaxations of the phases in our DFT code, 6 runs (95 atoms): 60 to 187 s each on 8 vCPUs (AMD EPYC, Intel Xeon).", "one phase's r²SCAN+rVV10 relaxations in our DFT code as a clamped film, with starts and steps from PET-MAD, 5 runs (95 atoms): 122 to 295 s each on 8 vCPUs (AMD EPYC, Intel Xeon).", "r²SCAN+rVV10 single points in our DFT code, with a search for lower electronic states and Bader charges (95 atoms): 1,517 s on 8 vCPUs (Intel Xeon).", "the phases, bands and saddle relaxed again in r²SCAN, in our DFT code, with steps from PET-MAD (95 atoms): 3,186 s on 8 vCPUs (Intel Xeon).", "tighter r²SCAN relaxations of the phases in our DFT code (95 atoms): 341 s on 8 vCPUs (Intel Xeon).", "r²SCAN single points in our DFT code, with a search for lower electronic states (95 atoms): 741 s on 8 vCPUs (Intel Xeon).", "the phases, bands and saddle relaxed again in PBEsol, in our DFT code, with steps from PET-MAD (95 atoms): 1,397 s on 8 vCPUs (Intel Xeon).", "tighter PBEsol relaxations of the phases in our DFT code (95 atoms): 463 s on 8 vCPUs (Intel Xeon).", "PBEsol single points in our DFT code, with a search for lower electronic states (95 atoms): 273 s on 8 vCPUs (Intel Xeon).", "the phases, bands and saddle relaxed again in LDA, in our DFT code, with steps from PET-MAD (95 atoms): 1,741 s on 8 vCPUs (Intel Xeon).", "tighter LDA relaxations of the phases in our DFT code (95 atoms): 160 s on 8 vCPUs (Intel Xeon).", "LDA single points in our DFT code, with a search for lower electronic states (95 atoms): 199 s on 8 vCPUs (Intel Xeon).", "HSE06 single points in our DFT code, with a search for lower electronic states (95 atoms): 2,295 s on 16 vCPUs (AMD EPYC)."]}